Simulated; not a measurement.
{"formula": "Ta2NbFe3", "space_group": "P4/mmm", "property": "electric field gradients and quadrupole couplings", "method": {"name": "r²SCAN", "program": "dft", "known_error": "In our tests on 74 crystals, none a known magnet or with a U, 83 quadrupole couplings lay typically 10% from the measured ones, but small ones can be far off, and in four salts with nearly degenerate d orbitals Fe's Mössbauer splittings were mostly 1.6 to 3 times too large."}, "notes": ["The gradients are for atoms at rest. Vzz is the tensor's principal value of largest size. A coupling is the size of eQVzz/h, for the isotope's tabulated quadrupole moment Q (Stone, IAEA, INDC(NDS)-0833, 2021). A site's number counts its element's sites in the structure's order.", "Spin–orbit coupling is left out, which can move the gradients at and beside Ta. In our tests it moved some heavy elements' by next to nothing, and Bi's in Bi₂Se₃ by over half.", "The gradients are those of the magnetic state, whose order, uneven filling of the orbitals or slight distortion can give a site a gradient or an asymmetry that the structure's symmetry forbids. Where it makes a site's atoms differ, the largest is given. An NQR line leaves out the hyperfine field of that order, which would split it.", "The remaining notes are on the crystal's structure and ground state.", "r²SCAN puts the magnetic metals Cr, Fe and Co too low in energy beside many of their compounds, so one that has been made can seem unstable, most of all where that element is among its competing phases.", "r²SCAN can give a metal moments that are too large, or that the real one lacks, and can choose the wrong order."], "caution": "Some of these results are doubtful; see the notes after them.", "values": {"sites": {"Ta": {"Vzz_1e21_V_per_m2": 0.68, "asymmetry": 0.0, "isotope": "181Ta", "quadrupole_coupling_size_MHz": 52.0, "highest_NQR_line_MHz": 11.1}, "Nb": {"Vzz_1e21_V_per_m2": -0.49, "asymmetry": 0.0, "Vzz_axis": "along c", "isotope": "93Nb", "quadrupole_coupling_size_MHz": 3.78, "highest_NQR_line_MHz": 0.63}, "Fe1": {"Vzz_1e21_V_per_m2": -0.2, "asymmetry": 0.0}, "Fe2": {"Vzz_1e21_V_per_m2": 0.16, "asymmetry": 0.0}}}, "structure": {"cell": {"a": 3.066, "c": 9.208}, "sites": [["Ta", "2g", 0, 0, 0.3337], ["Nb", "1a", 0, 0, 0], ["Fe", "1d", 0.5, 0.5, 0.5], ["Fe", "2h", 0.5, 0.5, 0.1696]], "relaxed_in": "r²SCAN", "starting_structure": "a calculated one from the Alexandria database"}, "ground_state": {"method": "r²SCAN", "program": "dft", "energy_above_hull_meV_per_atom": 63, "magnetic_order": "ferromagnetic"}, "notes_on_the_results": {"notes": ["By Löwdin's projections, Nb's d orbitals hold 4.39 electrons, and dxy + dx²−y² − (dxz + dyz)/2 − dz² is +0.01, with z along the axis of Vzz. These counts move charge from anions to cations, so they compare only between sites with like neighbours, and to about 0.03 electron. A positive imbalance makes Vzz more positive, but uneven p orbitals, which aren't counted, often outweigh it.", "At Ta, Fe1 and Fe2, a coarser mesh of k-points may change the gradient by up to a quarter, or by 0.04 × 10²¹ V/m² where it is small."]}, "run_times": {"this_property": ["r²SCAN single point with electric field gradients, 2 runs (6 atoms, spin-polarised): 34 s (2,250 k-points) and 44 s (4,332 k-points) on 16 vCPUs (AMD EPYC).", "r²SCAN single point (6 atoms, 1,024 k-points, spin-polarised): 71 s on 4 vCPUs (AMD EPYC).", "Together these used 26 vCPU-minutes."]}}